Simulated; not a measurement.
{"subject": "Diffusion of Cl in place of Al, with one Al vacancy, along the Σ5 (310)[001] symmetric tilt boundary of RuAl (CsCl type)", "series": ["Vacancies, alone or with a guest, diffusing along the Σ5 (310)[001] symmetric tilt boundary of RuAl (CsCl type), in which the moving element changes", "Diffusion of Cl in place of Al, with one Al vacancy, along grain boundaries of RuAl (CsCl type), in which the boundary changes"], "method": "Plane-wave PAW r²SCAN in our DFT code, at a cutoff of 450 eV, with no spin–orbit coupling, zero-point energy, tunnelling or entropy. The periodic cell has 156 sites and one defect, 8.9 Å from its images. Its size is fixed, as are the atoms at its second boundary, 12.5 Å away. The perfect crystal's cell has 128 sites, and meshes that are about as dense. A learned potential proposed the defect's forms and the hops between them, some of several atoms at once, within about 4.5 Å of the boundary. An optimiser of ours then relaxed on r²SCAN's forces the forms that might be lowest, and the forms and saddles of the lowest routes, aiming at 0.03 eV/Å, on 4 k-points and with a Gaussian smearing of 0.25 eV. Those runs had no spin. It passed by those of the host's hops that the potential, corrected by the case's DFT results, put about 0.3 eV or more under their route's top. Hops in which atoms pass from site to site in a ring round the cell, or that take an antisite about half its width from the rest of the defect, were left out. Each relaxed hop was traced from end to end, in steps that move no atom by more than about 1 Å, so a short one may have no points but its ends and its top. No frequencies were calculated. Each energy is a single point on 26 k-points, with a search for lower electronic states, extrapolated from a smearing of 0.15 eV. There the program solves a few k-points and interpolates to the rest, and the search's trials take a coarser mesh. The other methods are such single points on r²SCAN's deciding structures, on 26 k-points, scaled to their own volume of RuAl: PBEsol (390 eV, lengths × 0.9975) and RPBE (390 eV, lengths × 1.0131). Lengths, charges and moments are r²SCAN's. A route is a chain of hops that carries Cl on without end, at least partly along the named direction, and its migration barrier is its highest point over that defect's lowest form. A guest and its vacancy or extra atom travel together, within about half the cell's width, so routes on which they part are left out. Of the host's atoms only Al was sent from site to site, so forms and routes with antisites weren't sought, though any that turned up count. They could raise or lower the barrier. Each migration barrier counts from the lowest state in its own cell, so where the boundary binds the mover it can have a higher one than the crystal and still carry more.", "known_errors": "In random cases without a gap, a second search, twice as hard and on another potential, changed the easiest direction's value by 0.03 eV on average (2% of the mean value), and by over 0.1 eV in 4 of 32, and the other direction's by 0.02 eV on average (1% of the mean value), and by over 0.1 eV in 3 of 32. In tests, mostly of metals' grain boundaries, a new search in a cell of about twice the area changed the easiest direction's value by 0.15 eV on average (8% of the mean value), and by over 0.1 eV in 7 of 12, and the other direction's by 0.13 eV on average (6% of the mean value), and by over 0.1 eV in 3 of 11. One ordered boundary or interface at 0 K isn't a real one, which is more disordered and has many routes. ", "lab_check": "Too few measurements could be compared to pass or fail our migration barriers in conducting compounds. The mean error of r²SCAN was 1.56 eV for 3 loosely measured activation energies of guests in films of TiN (205% of their size, with all of ours too high). Such measurements disagree widely, and a film may have open gaps between its grains.", "clean_boundary": {"method": "r²SCAN", "crystal": "CsCl type", "sigma": 5, "disorientation_deg": 36.87, "energy_J_m2": 1.424, "excess_volume_A": 0.25, "work_of_separation_J_m2": 3.66, "roomiest_hole_radius_A": 2.05, "roomiest_hole_radius_in_the_bulk_A": 1.67, "repeat_in_coincidence_cells": 1, "found_by": "A search of 759 trials on interatomic potentials, ranked by the learned PET-MAD, varied the grains' slide, the boundary's number of atoms and its repeat, at the crystal's composition. r²SCAN relaxed the lowest candidates, and this is the lowest of those that ended soundly, or the simplest that ties with it."}, "doubts": ["At the boundary a lone Al vacancy's lowest form has antisites in r²SCAN. Those weren't sought systematically beside the guest, so the pair may be only metastable, and its values don't compare with that vacancy's.", "Some of these results are doubtful; see the notes after them."], "in_the_perfect_crystal": [{"defect": "Cl in place of Al, with one Al vacancy", "searched": {"PET-MAD": {"starts": 20, "forms": 5, "paths": 10}, "r²SCAN": {"forms": 3, "paths": 2}}, "forms": [{"form": "A", "Cl": {"neighbours_A": {"Ru": [2.36, 2.36, 2.4], "Al": [2.65, 2.67, 2.67]}, "next_atom_beyond_those_A": 3.12, "Voronoi_volume_A3": 16.2, "from_the_nearest_Al_site_A": 1.17, "Bader_charge_e": -0.69, "moment_muB": 0.0}, "antisites": ["Ru on Al, 2.6 Å from the empty site"], "atoms_between_sites": ["Cl"], "element_of_the_empty_site": "Ru", "emptiest_Al_site_before_it_was_emptied": {"neighbours_A": {"Ru": [2.58, 2.58, 2.58, 2.58, 2.58, 2.58, 2.58, 2.58], "Al": [2.98, 2.98, 2.98, 2.98, 2.98, 2.98]}, "next_atom_beyond_those_A": 4.22, "Voronoi_volume_A3": 13.3}, "nearest_atom_to_that_site_now_A": 0.17, "Cl_to_that_A": 3.35, "host_atoms_well_off_their_sites": 1, "over_the_lowest_form_eV": {"r²SCAN": 0.0}}, {"form": "B", "Cl": {"neighbours_A": {"Ru": [2.26, 2.26, 2.26, 2.26]}, "next_atom_beyond_those_A": 3.06, "Voronoi_volume_A3": 14.5, "from_the_nearest_Al_site_A": 0.73, "Bader_charge_e": -0.49, "moment_muB": -0.0}, "emptiest_Al_site_before_it_was_emptied": {"neighbours_A": {"Ru": [2.58, 2.58, 2.58, 2.58, 2.58, 2.58, 2.58, 2.58], "Al": [2.98, 2.98, 2.98, 2.98, 2.98, 2.98]}, "next_atom_beyond_those_A": 4.22, "Voronoi_volume_A3": 13.3}, "nearest_atom_to_that_site_now_A": 2.26, "Cl_to_that_A": 2.26, "over_the_lowest_form_eV": {"r²SCAN": 0.78}}, {"form": "C", "Cl": {"neighbours_A": {"Ru": [2.3, 2.31, 2.34, 2.35]}, "next_atom_beyond_those_A": 2.75, "Voronoi_volume_A3": 13.2, "from_the_nearest_Al_site_A": 0.39, "Bader_charge_e": -0.54, "moment_muB": -0.01}, "emptiest_Al_site_before_it_was_emptied": {"neighbours_A": {"Ru": [2.58, 2.58, 2.58, 2.58, 2.58, 2.58, 2.58, 2.58], "Al": [2.98, 2.98, 2.98, 2.98, 2.98, 2.98]}, "next_atom_beyond_those_A": 4.22, "Voronoi_volume_A3": 13.3}, "nearest_atom_to_that_site_now_A": 2.28, "Cl_to_that_A": 4.52, "over_the_lowest_form_eV": {"r²SCAN": 1.53}}], "main_hops": [{"hop": 1, "between_forms": ["B", "B"], "atoms_that_move_A": [["Cl", 1.53]], "Cl_at_the_top": {"neighbours_A": {"Ru": [2.21, 2.21, 2.22, 2.22]}, "next_atom_beyond_those_A": 3.38, "Voronoi_volume_A3": 16.1, "Bader_charge_e": -0.52, "moment_muB": -0.0}, "top_over_its_two_ends_eV": {"r²SCAN": [0.28, 0.28]}, "top_over_the_lowest_form_eV": {"r²SCAN": 1.05}}, {"hop": 2, "between_forms": ["B", "C"], "atoms_that_move_A": [["Al", 3.02], ["Cl", 0.85]], "Cl_at_the_top": {"neighbours_A": {"Ru": [2.27, 2.27, 2.32, 2.33]}, "next_atom_beyond_those_A": 2.87, "Voronoi_volume_A3": 13.8, "Bader_charge_e": -0.51, "moment_muB": -0.0}, "top_over_its_two_ends_eV": {"r²SCAN": [2.87, 2.12]}, "top_over_the_lowest_form_eV": {"r²SCAN": 3.65}}], "lowest_route_in_any_direction": {"hops_in_a_repeat": 5, "repeat_A": 2.98, "highest_hop": 2, "migration_barrier_eV": {"r²SCAN": 3.65, "PBEsol": 3.26, "RPBE": 3.09}}}], "at_the_boundary": [{"defect": "Cl in place of Al, with one Al vacancy", "searched": {"PET-MAD": {"starts": 141, "forms": 159, "paths": 285}, "r²SCAN": {"forms": 24, "paths": 10, "further_tops_looked_at": 17}}, "forms": [{"form": "A", "Cl": {"height_A": 0.77, "neighbours_A": {"Ru": [2.3, 2.3, 2.4, 2.4], "Al": [2.49, 2.74, 2.84, 2.97]}, "next_atom_beyond_those_A": 3.73, "Voronoi_volume_A3": 15.6, "from_the_nearest_Al_site_A": 0.41, "Bader_charge_e": -0.75}, "emptiest_Al_site_before_it_was_emptied": {"height_A": 0.56, "neighbours_A": {"Ru": [2.46, 2.46, 2.59, 2.59, 3.17, 3.17], "Al": [2.65, 2.72, 2.76, 2.85, 2.98, 2.98]}, "next_atom_beyond_those_A": 3.63, "Voronoi_volume_A3": 15.2}, "nearest_atom_to_that_site_now_A": 1.55, "Cl_to_that_A": 3.01, "host_atoms_well_off_their_sites": 1, "over_the_lowest_form_eV": {"r²SCAN": 0.0}}, {"form": "B", "Cl": {"height_A": 0.76, "neighbours_A": {"Ru": [2.28, 2.34, 2.38, 2.39], "Al": [2.55, 2.75, 2.79, 2.96]}, "next_atom_beyond_those_A": 3.39, "Voronoi_volume_A3": 15.2, "from_the_nearest_Al_site_A": 0.38, "Bader_charge_e": -0.73}, "emptiest_Al_site_before_it_was_emptied": {"height_A": 0.56, "neighbours_A": {"Ru": [2.46, 2.46, 2.59, 2.59, 3.17, 3.17], "Al": [2.65, 2.72, 2.76, 2.85, 2.98, 2.98]}, "next_atom_beyond_those_A": 3.63, "Voronoi_volume_A3": 15.2}, "nearest_atom_to_that_site_now_A": 2.35, "Cl_to_that_A": 2.93, "over_the_lowest_form_eV": {"r²SCAN": 0.0}}, {"form": "C", "Cl": {"height_A": 0.14, "neighbours_A": {"Ru": [2.32, 2.39, 2.93], "Al": [2.61, 2.62, 2.79, 2.79]}, "next_atom_beyond_those_A": 2.99, "Voronoi_volume_A3": 17.0, "from_the_nearest_Al_site_A": 1.55, "Bader_charge_e": -0.77}, "emptiest_Al_site_before_it_was_emptied": {"height_A": 0.56, "neighbours_A": {"Ru": [2.46, 2.46, 2.59, 2.59, 3.17, 3.17], "Al": [2.65, 2.72, 2.76, 2.85, 2.98, 2.98]}, "next_atom_beyond_those_A": 3.63, "Voronoi_volume_A3": 15.2}, "nearest_atom_to_that_site_now_A": 1.55, "Cl_to_that_A": 1.55, "over_the_lowest_form_eV": {"r²SCAN": 0.09}}, {"form": "D", "Cl": {"height_A": 1.37, "neighbours_A": {"Ru": [2.32, 2.35, 2.39], "Al": [2.48, 2.48]}, "next_atom_beyond_those_A": 3.26, "Voronoi_volume_A3": 16.6, "from_the_nearest_Al_site_A": 1.62, "Bader_charge_e": -0.84}, "emptiest_Al_site_before_it_was_emptied": {"height_A": 1.96, "neighbours_A": {"Ru": [2.44, 2.44, 2.54, 2.54, 2.65, 2.65], "Al": [2.65, 2.75, 2.78, 2.98, 2.98]}, "next_atom_beyond_those_A": 3.31, "Voronoi_volume_A3": 13.8}, "nearest_atom_to_that_site_now_A": 1.62, "Cl_to_that_A": 1.62, "over_the_lowest_form_eV": {"r²SCAN": 1.12}}, {"form": "E", "Cl": {"height_A": 1.23, "neighbours_A": {"Al": [2.23], "Ru": [2.38, 2.39]}, "next_atom_beyond_those_A": 2.72, "Voronoi_volume_A3": 16.0, "from_the_nearest_Al_site_A": 0.89, "Bader_charge_e": -0.81}, "emptiest_Al_site_before_it_was_emptied": {"height_A": 0.56, "neighbours_A": {"Ru": [2.46, 2.46, 2.59, 2.59, 3.17, 3.17], "Al": [2.65, 2.72, 2.76, 2.85, 2.98, 2.98]}, "next_atom_beyond_those_A": 3.63, "Voronoi_volume_A3": 15.2}, "nearest_atom_to_that_site_now_A": 2.39, "Cl_to_that_A": 3.14, "over_the_lowest_form_eV": {"r²SCAN": 1.41}}, {"form": "F", "Cl": {"height_A": 2.57, "neighbours_A": {"Ru": [2.29, 2.33, 2.33, 2.39, 2.39, 2.6, 2.61], "Al": [2.87]}, "next_atom_beyond_those_A": 2.91, "Voronoi_volume_A3": 12.2, "from_the_nearest_Al_site_A": 0.15, "Bader_charge_e": -0.63}, "emptiest_Al_site_before_it_was_emptied": {"height_A": 0.56, "neighbours_A": {"Ru": [2.46, 2.46, 2.59, 2.59, 3.17, 3.17], "Al": [2.65, 2.72, 2.76, 2.85, 2.98, 2.98]}, "next_atom_beyond_those_A": 3.63, "Voronoi_volume_A3": 15.2}, "nearest_atom_to_that_site_now_A": 2.43, "Cl_to_that_A": 4.33, "over_the_lowest_form_eV": {"r²SCAN": 1.52}}, {"form": "G", "Cl": {"height_A": 0.79, "neighbours_A": {"Ru": [2.31, 2.31, 2.37, 2.37], "Al": [2.58, 2.71, 2.83]}, "next_atom_beyond_those_A": 3.05, "Voronoi_volume_A3": 14.6, "from_the_nearest_Al_site_A": 0.39, "Bader_charge_e": -0.71}, "emptiest_Al_site_before_it_was_emptied": {"height_A": 2.5, "neighbours_A": {"Ru": [2.44, 2.48, 2.48, 2.55, 2.55, 2.61, 2.61], "Al": [2.76, 2.82, 2.98, 2.98]}, "next_atom_beyond_those_A": 3.3, "Voronoi_volume_A3": 13.3}, "nearest_atom_to_that_site_now_A": 2.24, "Cl_to_that_A": 3.79, "over_the_lowest_form_eV": {"r²SCAN": 2.05}}, {"form": "H", "Cl": {"height_A": 2.6, "neighbours_A": {"Ru": [2.26, 2.27, 2.3, 2.33, 2.49, 2.54, 2.87], "Al": [2.85, 2.92]}, "next_atom_beyond_those_A": 3.3, "Voronoi_volume_A3": 12.4, "from_the_nearest_Al_site_A": 0.22, "Bader_charge_e": -0.62}, "emptiest_Al_site_before_it_was_emptied": {"height_A": 2.5, "neighbours_A": {"Ru": [2.44, 2.48, 2.48, 2.55, 2.55, 2.61, 2.61], "Al": [2.76, 2.82, 2.98, 2.98]}, "next_atom_beyond_those_A": 3.3, "Voronoi_volume_A3": 13.3}, "nearest_atom_to_that_site_now_A": 1.89, "Cl_to_that_A": 2.8, "over_the_lowest_form_eV": {"r²SCAN": 2.45}}, {"form": "I", "Cl": {"height_A": 2.62, "neighbours_A": {"Ru": [2.3, 2.31, 2.32, 2.33, 2.37]}, "next_atom_beyond_those_A": 2.71, "Voronoi_volume_A3": 12.4, "from_the_nearest_Al_site_A": 0.19, "Bader_charge_e": -0.61, "moment_muB": 0.0}, "emptiest_Al_site_before_it_was_emptied": {"height_A": 4.21, "neighbours_A": {"Ru": [2.57, 2.57, 2.59, 2.59, 2.61, 2.61, 2.63, 2.63], "Al": [2.79, 2.92, 2.93, 2.98, 2.98, 3.1]}, "next_atom_beyond_those_A": 4.09, "Voronoi_volume_A3": 13.3}, "nearest_atom_to_that_site_now_A": 2.47, "Cl_to_that_A": 4.99, "over_the_lowest_form_eV": {"r²SCAN": 3.66}}], "main_hops": [{"hop": 1, "between_forms": ["E", "one that isn't listed"], "atoms_that_move_A": [["Al", 2.87], ["Cl", 0.82]], "Cl_at_the_top": {"height_A": 1.98, "neighbours_A": {"Ru": [2.3, 2.34, 2.35, 2.38]}, "next_atom_beyond_those_A": 2.83, "Voronoi_volume_A3": 15.2}, "top_over_the_lowest_form_eV": {"r²SCAN": 1.7}}, {"hop": 2, "between_forms": ["E", "D"], "atoms_that_move_A": [["Al", 2.41], ["Cl", 1.02]], "Cl_at_the_top": {"height_A": 1.34, "neighbours_A": {"Ru": [2.33, 2.34, 2.43], "Al": [2.37, 2.42]}, "next_atom_beyond_those_A": 3.18, "Voronoi_volume_A3": 15.7, "Bader_charge_e": -0.89}, "top_over_its_two_ends_eV": {"r²SCAN": [0.4, 0.7]}, "top_over_the_lowest_form_eV": {"r²SCAN": 1.82}}, {"hop": 3, "between_forms": ["F", "G"], "atoms_that_move_A": [["Cl", 3.94]], "Cl_at_the_top": {"height_A": 1.91, "neighbours_A": {"Ru": [2.12, 2.12], "Al": [2.14]}, "next_atom_beyond_those_A": 2.81, "Voronoi_volume_A3": 15.4, "Bader_charge_e": -0.79}, "top_over_its_two_ends_eV": {"r²SCAN": [3.43, 2.9]}, "top_over_the_lowest_form_eV": {"r²SCAN": 4.95}}, {"hop": 4, "between_forms": ["H", "I"], "atoms_that_move_A": [["Al", 2.92], ["Al", 2.83]], "Al_at_the_top": {"height_A": 4.61, "neighbours_A": {"Ru": [2.32, 2.34, 2.34, 2.36]}, "next_atom_beyond_those_A": 3.18, "Voronoi_volume_A3": 17.2, "Bader_charge_e": 1.98}, "top_over_its_two_ends_eV": {"r²SCAN": [3.27, 2.06]}, "top_over_the_lowest_form_eV": {"r²SCAN": 5.72}}], "lowest_route_along_[001]": {"hops_in_a_repeat": 4, "repeat_A": {"[001]": 2.98, "[1-30]": 0.0}, "highest_hop": 2, "migration_barrier_eV": {"r²SCAN": 1.82, "PBEsol": 1.86, "RPBE": 1.62}}, "lowest_route_along_[1-30]": {"hops_in_a_repeat": 17, "repeat_A": {"[001]": 0.0, "[1-30]": 9.43}, "highest_hop": 4, "migration_barrier_eV": {"r²SCAN": 5.72, "PBEsol": 5.54, "RPBE": 5.33}}}], "result": {"in the perfect crystal": {"migration_barrier_eV": {"r²SCAN": 3.65, "PBEsol": 3.26, "RPBE": 3.09}}, "along [001]": {"migration_barrier_eV": {"r²SCAN": 1.82, "PBEsol": 1.86, "RPBE": 1.62}}, "along [1-30]": {"migration_barrier_eV": {"r²SCAN": 5.72, "PBEsol": 5.54, "RPBE": 5.33}}, "segregation_energy_eV_negative_if_bound": {"r²SCAN": -2.74, "PBEsol": -3.08, "RPBE": -2.77}, "easiest_top_over_the_lowest_state_in_the_perfect_crystal_eV": {"r²SCAN": -0.93, "PBEsol": -1.22, "RPBE": -1.15}, "easiest_direction_less_the_perfect_crystal_eV": {"r²SCAN": -1.83, "PBEsol": -1.4, "RPBE": -1.46}, "agreement": "The methods agree on the sign. In r²SCAN, PBEsol and RPBE the migration barrier is lower along the boundary. They span 0.43 eV, or 23% of the largest.", "with_the_segregation_energy_counted": {"about": "That difference plus the segregation energy is the change in the activation energy of the flux that this defect carries, while it's dilute and in equilibrium with the perfect crystal. A strongly bound one soon fills its sites, and then gains less. Another defect may carry more.", "easiest_direction_less_the_perfect_crystal_eV": {"r²SCAN": -4.58, "PBEsol": -4.48, "RPBE": -4.23}, "agreement": "The methods agree on the sign. In r²SCAN, PBEsol and RPBE that flux has a lower activation energy along the boundary. They span 0.35 eV, or 8% of the largest."}, "second_code": "On the same structures and the relaxations' k-points, r²SCAN gives the easiest route a migration barrier of 1.82 eV in our DFT code and 1.81 eV in VASP, 0% apart.", "log10_rates": {"about": "The common logarithm of (kT/h) exp(−E/kT), per second, with that migration barrier as E. The prefactor is assumed, and entropies and correlation are left out, so it may be off by a few powers of ten. It's for a defect that is already there.", "at_100_C": {"easiest direction": {"r²SCAN": -11.7, "PBEsol": -12.2, "RPBE": -9.0, "spread": 3.2}, "perfect crystal": {"r²SCAN": -36.4, "PBEsol": -31.1, "RPBE": -28.8, "spread": 7.6}}, "at_400_C": {"easiest direction": {"r²SCAN": -0.5, "PBEsol": -0.8, "RPBE": 1.0, "spread": 1.8}, "perfect crystal": {"r²SCAN": -14.2, "PBEsol": -11.3, "RPBE": -10.0, "spread": 4.2}}}}, "structures": {"of": "Cl in place of Al, with one Al vacancy, at the boundary, relaxed in r²SCAN", "cell_A": [[8.9491, 0.0, 0.0], [0.0, 9.4332, 0.0], [0.0, 0.0, 25.0331]], "boundary_at_z_A": 12.52, "symbols": "Ru Ru Ru Ru Ru Ru Ru Ru Ru Ru Ru Ru Al Al Al Al Al Al Al Al Al Al Al Al Ru Ru Ru Ru Ru Ru Ru Ru Ru Ru Ru Ru Ru Ru Ru Ru Ru Ru Ru Ru Ru Ru Ru Ru Ru Ru Ru Ru Ru Ru Ru Ru Ru Ru Ru Ru Ru Ru Ru Ru Ru Ru Ru Ru Ru Ru Ru Ru Ru Ru Ru Ru Ru Ru Ru Ru Ru Ru Ru Ru Ru Ru Ru Ru Ru Ru Al Al Al Al Al Al Al Al Al Al Al Al Al Al Al Al Al Al Al Al Al Al Al Al Al Al Al Al Al Al Al Al Al Al Al Al Al Al Al Al Al Al Al Al Al Al Al Al Al Al Al Al Al Al Al Al Al Al Al Al Al Al Al Al Cl", "lowest_form_A": [[1.49, 8.68, 0.61], [1.49, 5.92, 1.69], [1.49, 3.82, 23.87], [0.0, 6.54, 24.73], [4.47, 8.68, 0.61], [4.47, 5.92, 1.69], [4.47, 3.82, 23.87], [2.98, 6.54, 24.73], [7.46, 8.68, 0.61], [7.46, 5.92, 1.69], [7.46, 3.82, 23.87], [5.97, 6.54, 24.73], [0.0, 4.1, 0.86], [0.0, 0.98, 1.96], [0.0, 8.63, 23.53], [0.0, 1.79, 24.47], [2.98, 4.1, 0.86], [2.98, 0.98, 1.96], [2.98, 8.63, 23.53], [2.98, 1.79, 24.47], [5.97, 4.1, 0.86], [5.97, 0.98, 1.96], [5.97, 8.63, 23.53], [5.97, 1.79, 24.47], [1.49, 2.95, 2.54], [1.49, 0.08, 3.69], [1.49, 6.69, 4.49], [1.49, 3.82, 5.48], [1.48, 0.97, 6.46], [1.52, 7.57, 7.41], [1.5, 4.74, 8.2], [1.5, 1.87, 9.38], [1.48, 8.32, 10.32], [1.46, 5.44, 11.29], [0.0, 2.99, 12.21], [1.48, 1.0, 13.22], [1.51, 3.67, 14.18], [1.48, 6.58, 15.16], [1.48, 9.43, 16.17], [1.51, 2.81, 17.0], [1.5, 5.63, 18.02], [1.5, 8.46, 18.94], [1.5, 1.85, 19.91], [1.49, 4.64, 20.76], [1.49, 7.47, 21.86], [1.49, 0.96, 22.69], [4.47, 2.95, 2.54], [4.47, 0.08, 3.68], [4.47, 6.69, 4.48], [4.47, 3.82, 5.48], [4.48, 0.97, 6.45], [4.48, 7.55, 7.43], [4.48, 4.76, 8.21], [4.48, 1.88, 9.4], [4.48, 8.43, 10.12], [4.48, 5.42, 11.32], [2.98, 2.97, 12.18], [4.48, 0.87, 13.18], [4.48, 3.7, 14.12], [4.48, 6.66, 14.97], [4.48, 9.41, 16.13], [4.48, 2.82, 16.98], [4.48, 5.64, 18.0], [4.47, 8.45, 18.94], [4.47, 1.85, 19.9], [4.47, 4.65, 20.76], [4.47, 7.47, 21.86], [4.47, 0.96, 22.7], [7.46, 2.95, 2.54], [7.46, 0.08, 3.69], [7.46, 6.69, 4.49], [7.46, 3.82, 5.48], [7.47, 0.97, 6.46], [7.44, 7.57, 7.41], [7.45, 4.74, 8.2], [7.46, 1.87, 9.38], [7.47, 8.32, 10.32], [7.49, 5.44, 11.29], [5.98, 2.97, 12.18], [7.47, 1.0, 13.22], [7.44, 3.67, 14.18], [7.47, 6.58, 15.16], [7.48, 9.43, 16.17], [7.45, 2.81, 17.0], [7.45, 5.63, 18.02], [7.45, 8.46, 18.94], [7.45, 1.85, 19.91], [7.46, 4.64, 20.76], [7.46, 7.47, 21.86], [7.46, 0.96, 22.7], [0.0, 7.74, 2.63], [0.0, 4.79, 3.62], [0.0, 1.99, 4.54], [0.0, 8.51, 5.55], [0.0, 5.76, 6.35], [0.0, 2.8, 7.39], [0.0, -0.02, 8.4], [0.0, 6.53, 9.12], [0.0, 3.85, 9.94], [0.0, 0.77, 11.13], [0.0, 5.49, 13.47], [0.0, 8.52, 14.31], [0.0, 1.83, 15.17], [0.0, 4.7, 16.16], [0.0, 7.51, 17.07], [0.0, 0.95, 18.04], [0.0, 3.7, 18.88], [0.0, 6.59, 19.9], [0.0, 9.36, 20.82], [0.0, 2.84, 21.81], [0.0, 5.5, 22.53], [2.98, 7.74, 2.63], [2.98, 4.78, 3.62], [2.98, 1.99, 4.55], [2.99, 8.51, 5.54], [2.99, 5.74, 6.35], [2.99, 2.8, 7.39], [2.96, 0.05, 8.33], [2.99, 6.53, 9.34], [2.98, 3.84, 9.94], [2.97, 0.68, 11.13], [2.87, 8.55, 14.36], [2.91, 5.57, 13.33], [3.0, 1.82, 15.14], [3.01, 4.73, 16.11], [3.0, 7.52, 17.04], [3.0, 0.94, 18.02], [2.99, 3.7, 18.88], [2.99, 6.59, 19.91], [2.99, 9.36, 20.82], [2.99, 2.84, 21.81], [2.98, 5.51, 22.53], [5.97, 7.74, 2.63], [5.97, 4.78, 3.62], [5.97, 1.99, 4.55], [5.96, 8.51, 5.54], [5.96, 5.74, 6.35], [5.96, 2.8, 7.39], [5.99, 0.05, 8.33], [5.97, 6.52, 9.34], [5.98, 3.84, 9.94], [5.99, 0.68, 11.13], [4.48, 7.68, 12.38], [6.04, 5.57, 13.33], [6.08, 8.55, 14.36], [5.95, 1.82, 15.14], [5.94, 4.73, 16.11], [5.96, 7.52, 17.04], [5.96, 0.94, 18.02], [5.96, 3.7, 18.88], [5.96, 6.59, 19.91], [5.96, 9.36, 20.82], [5.96, 2.84, 21.81], [5.97, 5.5, 22.53], [0.0, 7.29, 11.75]], "top_of_the_easiest_route_A": [[1.49, 8.68, 0.61], [1.49, 5.92, 1.69], [1.49, 3.82, 23.87], [0.0, 6.54, 24.73], [4.47, 8.68, 0.61], [4.47, 5.92, 1.69], [4.47, 3.82, 23.87], [2.98, 6.54, 24.73], [7.46, 8.68, 0.61], [7.46, 5.92, 1.69], [7.46, 3.82, 23.87], [5.97, 6.54, 24.73], [0.0, 4.1, 0.86], [0.0, 0.98, 1.96], [0.0, 8.63, 23.53], [0.0, 1.79, 24.47], [2.98, 4.1, 0.86], [2.98, 0.98, 1.96], [2.98, 8.63, 23.53], [2.98, 1.79, 24.47], [5.97, 4.1, 0.86], [5.97, 0.98, 1.96], [5.97, 8.63, 23.53], [5.97, 1.79, 24.47], [1.49, 2.96, 2.55], [1.49, 0.11, 3.7], [1.49, 6.73, 4.5], [1.49, 3.88, 5.49], [1.5, 1.04, 6.45], [1.5, 7.64, 7.43], [1.5, 4.83, 8.22], [1.51, 2.0, 9.37], [1.54, 8.46, 10.23], [1.46, 5.55, 11.29], [0.01, 2.99, 12.21], [1.5, 1.06, 13.19], [1.5, 3.58, 14.25], [1.48, 6.42, 15.24], [1.44, 9.28, 16.05], [1.5, 2.7, 17.01], [1.5, 5.55, 18.02], [1.5, 8.4, 18.92], [1.5, 1.8, 19.9], [1.49, 4.6, 20.76], [1.49, 7.45, 21.85], [1.49, 0.95, 22.69], [4.47, 2.96, 2.55], [4.47, 0.11, 3.69], [4.48, 6.72, 4.5], [4.48, 3.88, 5.5], [4.48, 1.04, 6.45], [4.47, 7.64, 7.44], [4.48, 4.84, 8.24], [4.47, 1.99, 9.37], [4.42, 8.47, 10.29], [4.46, 5.67, 11.38], [2.96, 3.01, 12.21], [4.51, 0.98, 13.13], [4.49, 3.6, 14.18], [4.48, 6.51, 15.0], [4.42, 9.29, 16.05], [4.49, 2.72, 17.0], [4.48, 5.57, 18.0], [4.47, 8.39, 18.93], [4.47, 1.79, 19.89], [4.47, 4.61, 20.76], [4.47, 7.45, 21.86], [4.47, 0.95, 22.7], [7.46, 2.96, 2.55], [7.46, 0.11, 3.7], [7.46, 6.72, 4.49], [7.46, 3.88, 5.5], [7.46, 1.04, 6.46], [7.45, 7.64, 7.43], [7.45, 4.84, 8.24], [7.46, 1.99, 9.38], [7.47, 8.51, 10.2], [7.47, 5.62, 11.33], [6.04, 2.98, 12.21], [7.45, 0.92, 13.13], [7.47, 3.55, 14.24], [7.48, 6.49, 15.13], [7.5, 9.32, 16.18], [7.44, 2.71, 17.03], [7.45, 5.56, 18.02], [7.45, 8.41, 18.94], [7.45, 1.79, 19.89], [7.46, 4.61, 20.76], [7.46, 7.45, 21.86], [7.46, 0.95, 22.69], [0.0, 7.75, 2.64], [0.0, 4.81, 3.63], [-0.0, 2.03, 4.55], [0.0, 8.56, 5.56], [-0.0, 5.81, 6.38], [-0.01, 2.89, 7.4], [0.03, 0.12, 8.35], [0.01, 6.62, 9.28], [-0.0, 3.95, 9.98], [0.04, 0.82, 11.06], [-0.02, 7.56, 11.89], [0.02, 5.36, 13.41], [-0.04, 1.72, 15.18], [-0.02, 4.61, 16.18], [-0.02, 7.42, 17.09], [0.03, 0.86, 18.02], [0.01, 3.63, 18.9], [0.0, 6.54, 19.9], [0.0, 9.32, 20.81], [-0.0, 2.82, 21.8], [0.0, 5.49, 22.53], [2.98, 7.75, 2.64], [2.98, 4.82, 3.63], [2.99, 2.03, 4.55], [2.99, 8.56, 5.56], [2.99, 5.81, 6.37], [2.99, 2.89, 7.39], [2.99, 0.13, 8.33], [2.99, 6.6, 9.36], [3.01, 3.96, 9.99], [2.98, 0.82, 11.09], [2.91, 5.44, 13.36], [3.54, 8.23, 13.51], [3.02, 1.73, 15.17], [3.02, 4.62, 16.15], [3.01, 7.43, 17.04], [2.98, 0.84, 17.97], [2.99, 3.63, 18.89], [2.98, 6.54, 19.9], [2.98, 9.32, 20.81], [2.99, 2.82, 21.8], [2.98, 5.49, 22.53], [5.96, 7.75, 2.64], [5.97, 4.81, 3.63], [5.97, 2.03, 4.55], [5.96, 8.56, 5.56], [5.97, 5.81, 6.37], [5.97, 2.89, 7.41], [5.94, 0.11, 8.35], [5.96, 6.64, 9.32], [5.94, 3.98, 10.01], [5.95, 0.82, 11.04], [6.02, 7.65, 11.95], [6.03, 5.4, 13.39], [6.08, 8.5, 14.43], [5.97, 1.71, 15.18], [5.98, 4.65, 16.13], [5.95, 7.44, 17.04], [5.93, 0.83, 17.98], [5.96, 3.64, 18.9], [5.97, 6.55, 19.91], [5.96, 9.32, 20.81], [5.96, 2.82, 21.79], [5.97, 5.49, 22.53], [1.2, 8.27, 13.86]]}, "notes_on_the_results": {"doubts": ["For Cl in place of Al, with one Al vacancy, in the perfect crystal: its lowest form has an atom on another element's site, and might come apart. Such forms weren't sought systematically, so other cells may have one that was missed. In r²SCAN, at the relaxations' settings, it lies 0.61 eV under the lowest relaxed form with none, from which its barriers would be that much lower. Its routes don't pass that form, so its barriers assume equilibrium between the forms, and leaving it may take more.", "For Cl in place of Al, with one Al vacancy, in the perfect crystal: the final single point at its lowest form is magnetic, which lowers it by 0.18 eV in r²SCAN, and it wasn't relaxed in that state.", "In the perfect crystal a lone Al vacancy's lowest form has antisites in r²SCAN. Those weren't sought systematically beside the guest, so the pair may be only metastable, and its values don't compare with that vacancy's."]}, "run_times": ["search for forms and paths on the learned potential PET-MAD (155 atoms): 3,085 s on 16 vCPUs (AMD EPYC).", "r²SCAN relaxations of forms, paths and saddles in our DFT code, 11 runs (155 atoms): 24 to 129 s each on one H100.", "force constants on the learned potential PET-MAD, from which DFT's optimiser starts, 10 runs (155 atoms): 36 to 252 s each on 8 vCPUs (AMD EPYC, Intel Xeon).", "search for forms and paths on the learned potential PET-MAD, 11 runs (127 to 155 atoms): 3 to 1,819 s each on 8 vCPUs (AMD EPYC, Intel Xeon).", "r²SCAN single point, with a search for lower electronic states, in our DFT code, 18 runs (127 to 155 atoms): 45 to 83 s each on one H100.", "PBEsol stresses of the perfect crystal, for its lattice, in our DFT code (2 atoms): 5 s on 16 vCPUs (AMD EPYC).", "PBEsol single point, with a search for lower electronic states, in our DFT code, 8 runs (127 to 156 atoms): 19 to 28 s each on one H100.", "RPBE stresses of the perfect crystal, for its lattice, in our DFT code (2 atoms): 5 s on 16 vCPUs (AMD EPYC).", "RPBE single point, with a search for lower electronic states, in our DFT code, 7 runs (127 to 156 atoms): 22 to 36 s each on one H100.", "r²SCAN single point, with a search for lower electronic states, in our DFT code, 2 runs (128 to 156 atoms): 28 to 42 s each on one H200.", "r²SCAN relaxations of forms, paths and saddles in our DFT code, 5 runs (127 atoms): 365 to 1,458 s each on 8 vCPUs (AMD EPYC 9755).", "RPBE single point, with a search for lower electronic states, in our DFT code (128 atoms): 21 s on one H200."]}